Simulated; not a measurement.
{"formula": "BaTiTe3", "space_group": "C222_1", "property": "relaxed structure and formation energy", "method": {"name": "r²SCAN+rVV10", "program": "dft"}, "notes": ["The values with spin–orbit coupling rest on a further run, with no atom moved. All the others leave it out.", "The hull is built from a list of measured and predicted phases of these elements, in the same method. Most of those were relaxed by a learned potential and then loosely by DFT, which in a few left the potential's cell as it was.", "In our tests the cohesive energies of 22 transition metals missed by 0.4 eV per atom on average, and a compound carries its elements' errors in proportion.", "The states at the Fermi level are averaged over about 0.1 eV.", "A label such as Te1 counts that element's sites, in the structure's order.", "The formation energy is relative to bcc Ba, ω-Ti (lower in r²SCAN+rVV10 than its usual form) and trigonal Te."], "values": {"formation_energy_eV_per_atom": -1.287, "energy_above_hull_meV_per_atom": 57, "cohesive_energy_eV_per_atom": 4.22, "band_gap_eV": 0.0, "states_at_fermi_level_per_eV_per_atom": 0.16, "unenhanced_sommerfeld_coefficient_mJ_per_K2_per_mol_of_atoms": 0.39, "density_g_per_cm3": 5.93, "volume_Å3_per_atom": 31.79, "magnetic_order": "none", "formation_energy_with_spin_orbit_eV_per_atom": -1.283, "band_gap_with_spin_orbit_eV": 0.0, "states_at_fermi_level_with_spin_orbit_per_eV_per_atom": 0.17, "dimensions_of_bonding": 3, "is_polar": false, "nearest_neighbours_Å": {"Ti–Te": 2.64, "Ba–Te": 3.72}, "neighbours": {"Ba": "12 Te at 3.72 to 3.98 Å [BaTe₁₂ anticuboctahedron]", "Ti": "6 Te (2 at 2.64, 2 at 2.77 and 2 at 2.92 Å) and 2 Ti at 3.24 Å [TiTe₆ octahedron, uneven bonds, angles 77 to 103°]", "Te1": "2 Ti at 2.77 Å (72° apart) and 4 Ba at 3.79 Å", "Te2": "2 Ti at 2.64 and 2.92 Å (71° apart) and 4 Ba at 3.72 to 3.98 Å"}, "lowest_mixture_of_other_formulas": [{"formula": "TiTe2", "space_group": "P-3m1", "share_of_atoms": 0.6, "formation_energy_eV_per_atom": -0.83, "structure_is_from": "the Materials Project"}, {"formula": "BaTe", "space_group": "Fm-3m", "share_of_atoms": 0.4, "formation_energy_eV_per_atom": -2.114, "structure_is_from": "the Materials Project"}], "energy_above_that_mixture_meV_per_atom": 57}, "structure": {"cell": {"a": 7.587, "b": 13.183, "c": 6.357}, "sites": [["Ba", "4b", 0, 0.1727, 0.25], ["Ti", "4a", 0.5424, 0, 0], ["Te", "4b", 0, 0.6704, 0.25], ["Te", "8c", 0.2402, 0.0837, 0.7745]], "relaxed_in": "r²SCAN+rVV10", "before_relaxation": {"source": "a calculated one from the Alexandria database", "space_group": "C222_1", "cell": {"a": 7.651, "b": 13.268, "c": 6.399}, "sites": [["Ba", "4b", 0, 0.1747, 0.25], ["Ti", "4a", 0.546, 0, 0], ["Te", "4b", 0, 0.6703, 0.25], ["Te", "8c", 0.24, 0.0828, 0.7782]]}}, "notes_on_the_results": {"notes": ["DFT reaches this structure both by itself and after a learned potential has taken the relaxation's first steps. No distortion of lower symmetry was looked for, except any that an order of spins or orbitals brings, so the crystal may be unstable against one.", "Through its 12 Te, Ba shares faces with 8 Ba and 6 Ti, and corners with 6 Ba and 6 Ti. Through its 6 Te, Ti shares faces with 6 Ba and 2 Ti, and corners with 6 Ba.", "Another structure of this formula, one built by analogy with a form of BaTiSe₃, in space group P6_3/mmc, lies 10 meV per atom above the crystal.", "No lower state came from starting with parallel spins.", "It has no gap, as the valence and conduction bands overlap, by at least 0.25 eV.", "With spin–orbit coupling it has no gap, as the valence and conduction bands overlap by at least 0.16 eV. Without it there is none, as they overlap by at least 0.25 eV. The two overlaps come from different k-points, so a change in them needn't all be the coupling's."], "on_the_method": {"known_error": "On compounds with a large volume per atom in our tests, it missed measured formation enthalpies by 0.06 eV per atom and volumes by 1.7% on average. Its competing phases and elements may have used any of our builds. Put on one zero, their energies agreed within 0.13 meV per atom in nine of ten, but about one magnetic run in fifty ended in another state."}}, "run_times": {"relaxation_and_ground_state": ["The learned potential PET-MAD, first guess at the structure, which DFT may not use (10 atoms): 9 s on 4 vCPUs (Intel Xeon).", "r²SCAN+rVV10 single point, 5 runs (10 atoms): from 21 s (96 k-points, light settings) to 45 s (96 k-points, spin-polarised, light settings) on 4 vCPUs (Intel Xeon), summing to 3.0 min.", "r²SCAN+rVV10 single point (10 atoms, 300 k-points): 23 s on 16 vCPUs (Intel Xeon).", "r²SCAN+rVV10 relaxation, 3 runs (10 atoms): from 23 s (120 k-points, 7 steps) to 47 s (48 k-points, spin-polarised, 5 steps) on 16 vCPUs (Intel Xeon), summing to 96 s.", "r²SCAN+rVV10 single point with band energies, 3 runs (10 atoms, 144 k-points): from 30 s (bands at 147 k-points) to 33 s (bands at 395 k-points) on 16 vCPUs (Intel Xeon), summing to 94 s.", "r²SCAN+rVV10 single point with band energies (10 atoms, 144 k-points, bands at 10 k-points): 47 s on 4 vCPUs (Intel Xeon).", "r²SCAN+rVV10 single point with density of states (10 atoms, 64 k-points, 512-point k-mesh for the density of states): 22 s on 16 vCPUs (Intel Xeon).", "r²SCAN+rVV10+SOC single point with density of states (10 atoms, 64 k-points, 512-point k-mesh for the density of states): 32 s on 16 vCPUs (Intel Xeon).", "r²SCAN+rVV10+SOC single point with band energies (10 atoms, 64 k-points, bands at 12 k-points): 25 s on 16 vCPUs (Intel Xeon).", "Together these used 94 vCPU-minutes."]}}